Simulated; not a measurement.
{"formula": "Sr2Pt4SnSb3", "space_group": "P-4m2", "property": "orbital make-up of the electronic states", "method": {"name": "r²SCAN, with Löwdin's projections of the states", "program": "our DFT code", "known_error": "In our tests on 61 crystals, our DFT code and VASP agreed within 0.05 eV on a centre and 1 point on a share nine times in ten, but another choice of orbitals often changes a share by 10 to 60% of itself, and typically moves a centre by 0.1 eV, or by 0.3 for an early metal's d and 0.7 for a metal's p."}, "notes": ["Our DFT code projects the states on free atoms' orbitals, made orthogonal by Löwdin's method, and our own script averages over energy, so counts and shares are approximate.", "A shell's centre is the mean energy of the middle 80% of its filled states, over all its element's atoms, and its marks are the means around their 10% and 90% points. Its count includes its share of the bonds, so a formally empty shell has one too.", "Energies are from the Fermi level, and states are counted down to −12 eV, or −17 for Sn 5s, Sn 5p, Sb 5s and Sb 5p. A shell may have gaps between its marks, so its centre is a mean and needn't be a level. Weight in a distant band can pull a mark far out, and the centre too.", "Densities of states are of both spins, and are converged to about 5%, except beside narrow peaks and in dips. Those at the Fermi level are averaged over about 0.1 eV, so beside a steep edge they take in its tail.", "The rest of the states lies in shells that aren't named, such as most elements' outer s, or in no orbital, as between the atoms. Most metals' empty p shells aren't projected on, so their neighbours' counts and shares take in part of that weight.", "The empty d shell of Sr is projected on for the shares, and not for the counts.", "The d shell of Sr is wide enough to take in part of the neighbours' states, so its weight at the Fermi level can be too high.", "These states are calculated without spin–orbit coupling, which would split Pt 5d, Sb 5p and Sn 5p."], "structure": {"cell": {"a": 4.673, "c": 10.641}, "sites": [["Sr", "2g", 0, 0.5, 0.2413], ["Pt", "1a", 0, 0, 0], ["Pt", "1b", 0.5, 0.5, 0], ["Pt", "2g", 0, 0.5, 0.6261], ["Sn", "1c", 0.5, 0.5, 0.5], ["Sb", "1d", 0, 0, 0.5], ["Sb", "2g", 0, 0.5, 0.8741]], "relaxed_in": "r²SCAN", "starting_structure": "a calculated one from the Alexandria database"}, "values": {"filled_shells": {"Pt 5d": {"electrons_per_atom": 9.2, "centre_eV": -3.56, "lower_mark_eV": -5.3, "upper_mark_eV": -1.7}, "Sn 5s": {"electrons_per_atom": 1.6, "centre_eV": -7.63, "lower_mark_eV": -10.1, "upper_mark_eV": -1.8}, "Sn 5p": {"electrons_per_atom": 2.9, "centre_eV": -3.47, "lower_mark_eV": -7.5, "upper_mark_eV": -0.6}, "Sb 5s": {"electrons_per_atom": 1.7, "centre_eV": -10.13, "lower_mark_eV": -11.4, "upper_mark_eV": -3.5}, "Sb 5p": {"electrons_per_atom": 3.6, "centre_eV": -3.95, "lower_mark_eV": -6.2, "upper_mark_eV": -0.7}}, "states_at_the_fermi_level_per_eV_per_atom": 0.46, "mean_states_per_eV_per_atom_in_ranges_from_the_fermi_level": {"−1.5 to 0 eV": 0.52, "−0.3 to 0 eV": 0.48, "0 to 0.3 eV": 0.45, "0 to 1.5 eV": 0.34}, "shares_at_the_fermi_level_percent": {"Pt 5d": 30, "Sb 5p": 30, "Sr 4d": 17, "Sn 5p": 7, "Sb 5s": 4, "Sn 5s": 3, "the rest": 9}, "states_at_the_fermi_level_per_eV_per_atom_of_its_element": {"Sr 4d": 0.39, "Pt 5d": 0.35, "Sn 5s": 0.13, "Sn 5p": 0.33, "Sb 5s": 0.063, "Sb 5p": 0.46}}, "ground_state": {"method": "r²SCAN", "program": "our DFT code", "energy_above_hull_meV_per_atom": 17, "magnetic_order": "none"}, "notes_on_the_results": {"notes": ["Within 1.5 eV of the Fermi level the density of states, per eV and atom and averaged over about 0.1 eV, is highest (0.76) at −1.15 eV. Within 1.5 eV of the Fermi level it is lowest (0.27) at +1.35 eV."]}, "run_times": {"this_property": ["Our DFT code, r²SCAN single point with density of states, 2 runs (10 atoms, 256 k-points, 1,372-point k-mesh for the density of states): 41 to 44 s each on 16 vCPUs (AMD EPYC).", "Of these, the runs added for the analysis of the shells (methods run: r²SCAN) used 12 vCPU-minutes.", "Of these, the runs added for the analysis of the Fermi level (methods run: r²SCAN) used 11 vCPU-minutes.", "A calculation may also rest on runs that weren't added for it."]}}